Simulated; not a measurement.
{"formula": "PtTe", "space_group": "R-3m", "property": "sound speeds, the Debye temperature, and rough estimates of the thermal conductivity", "method": {"name": "Christoffel's equation for sound, starting from the crystal as relaxed in revTPSS", "program": "VASP 6.6.1", "run_in": "revTPSS", "by_quantity": ["Debye temperature, longitudinal speed of sound, transverse speed of sound: revTPSS, from the elastic constants"], "in_general": "The elastic constants, from strained cells in the ground state's own method, give the speeds and the Debye temperature. Cahill's model gives the conductivity of a glass, and Slack's formula a rough one for the crystal, with no scattering calculated and the anharmonicity guessed from Poisson's ratio. In our test on 51 measured crystals, with r²SCAN's elastic constants, Slack's was typically off by a factor of 2.6, either way. The ground state's own program gives the stresses. Our own scripts fit the elastic constants to them, and apply the published formulas.", "caveats": ["revTPSS has no long-range dispersion forces, so any speed that rests on contacts between neutral layers, chains or molecules is unsure."]}, "notes": ["revTPSS has no long-range dispersion forces, so any speed that rests on contacts between neutral layers, chains or molecules is unsure."], "structure": {"cell": {"a": 3.976, "c": 19.995}, "sites": [["Pt", "6c", 0, 0, 0.1312], ["Te", "6c", 0, 0, 0.4032]], "relaxed_in": "revTPSS", "starting_structure": "a measured one from the Crystallography Open Database"}, "values": {"longitudinal_sound_speed_of_a_polycrystal_in_km/s": 2.88, "shear_sound_speed_of_a_polycrystal_in_km/s": 1.48, "Debye_mean_of_the_sound_speeds_in_km/s": 1.61, "highest_sound_speed_in_any_direction_in_km/s": 3.5, "lowest_sound_speed_in_any_direction_in_km/s": 1.11, "acoustic_impedance_of_a_polycrystal_in_MRayl": 33.8, "Debye_temperature_from_the_elastic_constants_in_K": 169, "least_lattice_thermal_conductivity_at_300_K_by_Cahill's_model_in_W/(m_K)": 0.39, "lattice_thermal_conductivity_at_300_K_by_Slack's_formula_in_W/(m_K)": null}, "notes_on_the_results": {"notes": ["Sound, from the elastic constants by VASP's revTPSS: in a polycrystal 2.88 km/s lengthwise and 1.48 in shear, from a bulk modulus of 63.1 GPa, a shear modulus of 25.8 GPa and a density of 11.74 g/cm³. Its acoustic impedance is 33.8 MRayl.", "The three waves' speeds in km/s are 3.37, 2.00 and 1.11 along a; 2.27, 1.58 and 1.58 along c. Over all directions they range from 1.11 to 3.50.", "Debye temperature: 169 K, from a mean speed of 1.61 km/s, which is over the single crystal's directions and weights the slowest waves most.", "Cahill's model gives 0.39 W/(m K) at 300 K for the conductivity that its lattice would have as a glass, which is roughly the least that it could have.", "In revTPSS it is a metal, whose electrons carry and scatter heat, so Slack's estimate is left out."]}, "run_times": {"this_calculation": ["The learned potential PET-OMat, finite-difference Hessian to precondition DFT's relaxation, 4 runs (4 atoms): 13 s each on 4 vCPUs (AMD EPYC), summing to 52 s.", "VASP, revTPSS relaxation in a fixed cell for the elastic constants, 4 runs (4 atoms, 19×19×19 k-mesh): from 29 min (3 steps) to 41 min (4 steps) on 32 vCPUs, summing to 2.2 h.", "Together these used 71 vCPU-hours."]}}